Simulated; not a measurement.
{"formula": "K5AgO2S", "space_group": "P4/mmm", "property": "point defect", "of": {"defect": "O on S's site"}, "method": {"name": "r²SCAN+rVV10 supercell at one k-point, searched from several starting structures in PBEsol, corrected for its size, and set against HSE06's band edges", "program": "VASP 6.6.1, with our DFT code for the band edges and the permittivity, and pydefect 0.10.1 for the correction"}, "notes": ["Charges from +2 to −2 were calculated, in a supercell of 54 atoms whose images lie 11.6 Å apart. There, at one mean-value k-point, away from Γ, VASP relaxed nine defect structures with PBEsol, and then, with r²SCAN+rVV10, the best at each charge that the defect held. A relaxation stops, often at its first step in the second functional, once it is predicted to gain under 4 meV more in the first or 8 meV in the second, and that gain is counted. One that runs out of steps may have up to 50 meV left. The size correction (after Kumagai and Oba) uses a static permittivity of 7.2 to 8.4 by axis.", "An electron that might trap itself beside it wasn't sought.", "The remaining notes are on the crystal's structure and ground state.", "r²SCAN+rVV10 puts Cu's and Ag's filled d levels too high, so such a compound's gap is typically 0.6 to 1.1 eV too narrow, and can close."], "caution": "Some of these results are doubtful; see the notes after them.", "values": {"stable_charges": null, "transition_levels": null, "formation_energy_with_fermi_level_at_valence_band_top_eV": null, "formation_energy_with_fermi_level_in_mid_gap_eV": null}, "structure": {"cell": {"a": 5.166, "c": 9.114}, "sites": [["K", "1a", 0, 0, 0], ["K", "4i", 0, 0.5, 0.2394], ["Ag", "1b", 0, 0, 0.5], ["O", "2g", 0, 0, 0.2803], ["S", "1c", 0.5, 0.5, 0]], "relaxed_in": "r²SCAN+rVV10", "starting_structure": "a calculated one from the Open Quantum Materials Database"}, "ground_state": {"method": "r²SCAN+rVV10", "program": "our DFT code", "energy_above_hull_meV_per_atom": 33, "magnetic_order": "none"}, "notes_on_the_results": {"notes": ["The band edges are HSE06's, by our DFT code, 2.9 eV apart. Aligned by the mean electrostatic potential, HSE06's valence-band top lies 0.70 eV below r²SCAN+rVV10's, and its conduction-band bottom 0.47 eV above r²SCAN+rVV10's, whose gap is 1.76 eV with the supercell's settings. Unless it is said below, a deep level stays put while those edges move, so its depth changes by that edge's shift.", "The defect's levels aren't settled, since at a charge of +2, 0 and −2 the whole cell rearranged. Started from the same rearrangement, the perfect supercell gains nothing that matters in PBEsol, so the rearrangement is the defect's own, and reaches too far for this cell.", "These further numbers aren't settled. A state at a charge of 0 isn't counted, since the whole cell rearranged. r²SCAN+rVV10 has only that state, and so no level. The formation energy in mid-gap is then 0.64 eV, under the conditions of growth that favour the defect most."], "on_the_method": {"known_error": "This sort of defect wasn't checked systematically, but donors' levels deeper than 0.1 eV were 0.4 eV from measured ones on average, and anion vacancies' 0.6 eV; formation energies were 0.5 eV off for Schottky and Frenkel pairs, nearly all in halides, and a like calculation of neutral oxygen vacancies was 0.8 eV off."}}, "run_times": {"this_property": ["Our DFT code, r²SCAN single point, 2 runs (9 atoms): 5 s (75 k-points) and 7 s (150 k-points) on 4 vCPUs.", "Our DFT code, r²SCAN single point with band energies, 3 runs (9 atoms): from 5 s (75 k-points, bands at 22 k-points) to 15 s (75 k-points, bands at 45 k-points) on 4 vCPUs (Intel Xeon), summing to 34 s.", "Our DFT code, HSE06 single point with band energies (9 atoms, 75 k-points, bands at 3 k-points): 51 s on 16 vCPUs (Intel Xeon).", "Our DFT code, r²SCAN DFPT Γ-point phonons, permittivity and Born charges with their ground state (9 atoms, 64 k-points, further k-points of its own for the field's response): 59 s on 4 vCPUs (Intel Xeon Platinum 8488C).", "pydefect, finite-size charge corrections, 5 runs: 2 to 3 s each on 4 vCPUs (AMD EPYC), summing to 11 s.", "Its runs, timed or not, include those on the perfect crystal, and any on an element, but not those behind its hull of competing phases."]}}